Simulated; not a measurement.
{"formula": "SrCa4Te5", "space_group": "I4/mmm", "property": "infrared spectrum", "method": {"name": "r²SCAN+rVV10, from the harmonic vibrations at Γ and the Born charges, with the response to a field in r²SCAN", "program": "dft", "known_error": "In our tests of r²SCAN on 200 measured infrared and Raman lines of 41 crystals, half of the frequencies were within 1.6% and nine in ten within 7%, soft ones worst, but no intensity was compared with a measurement."}, "notes": ["By symmetry, the optical modes are 4A1g + 4Eg, seen in Raman spectra alone; and 5A2u + 5Eu, seen in infrared spectra alone.", "Only a few kinds of bond are examined in naming a mode's motion, so it may also stretch others.", "The lines are at their harmonic, transverse frequencies. Stability away from Γ wasn't calculated. Intensities are areas, averaged over directions and for a mole of the formula as it's written. A relative one has the largest as 100, and is null where symmetry forbids the line. Brackets give the direction of the field that is absorbed. Only the main shares of the kinetic energy are given.", "The values leave out spin–orbit coupling.", "The remaining notes are on the crystal's structure and ground state.", "The gap in r²SCAN+rVV10 is typically 20 to 30% too narrow, by our tests.", "With spin–orbit coupling a gap in r²SCAN+rVV10 is usually too narrow, so it needn't be nearer the real one than the gap without."], "values": {"infrared_active_lines": 10, "strongest_line_cm-1": 151, "its_intensity_km_per_mol": 1512, "total_intensity_km_per_mol": 2466, "highest_polar_longitudinal_frequency_cm-1": 222, "lines": [{"frequency_cm-1": 36, "symmetry": "Eu (⊥ c)", "relative_intensity": 0, "raman_active": false, "kinetic_energy": "Te 67%, Sr 22%"}, {"frequency_cm-1": 39, "symmetry": "Eg", "relative_intensity": null, "raman_active": true, "kinetic_energy": "Te 78%, Ca 22%"}, {"frequency_cm-1": 53, "symmetry": "Eu (⊥ c)", "relative_intensity": 0, "raman_active": false, "kinetic_energy": "Te 74%, Ca 16%"}, {"frequency_cm-1": 56, "symmetry": "Eg", "relative_intensity": null, "raman_active": true, "kinetic_energy": "Te 78%, Ca 22%"}, {"frequency_cm-1": 84, "symmetry": "A2u (∥ c)", "relative_intensity": 0, "raman_active": false, "kinetic_energy": "Te 84%"}, {"frequency_cm-1": 89, "symmetry": "A1g", "relative_intensity": null, "raman_active": true, "kinetic_energy": "Te 83%, Ca 17%"}, {"frequency_cm-1": 89, "symmetry": "A2u (∥ c)", "relative_intensity": 1, "raman_active": false, "kinetic_energy": "Te 72%, Sr 24%"}, {"frequency_cm-1": 98, "symmetry": "A1g", "relative_intensity": null, "raman_active": true, "kinetic_energy": "Te 87%"}, {"frequency_cm-1": 138, "symmetry": "A2u (∥ c)", "relative_intensity": 12, "raman_active": false, "kinetic_energy": "Sr 55%, Te 43%", "motion": "stretches Sr–Te"}, {"frequency_cm-1": 151, "symmetry": "Eu (⊥ c)", "relative_intensity": 100, "raman_active": false, "kinetic_energy": "Ca 75%, Te 24%", "motion": "stretches Ca–Te"}, {"frequency_cm-1": 152, "symmetry": "Eg", "relative_intensity": null, "raman_active": true, "kinetic_energy": "Ca 78%, Te 22%", "motion": "stretches Ca–Te"}, {"frequency_cm-1": 153, "symmetry": "Eu (⊥ c)", "relative_intensity": 6, "raman_active": false, "kinetic_energy": "Ca 72%, Te 24%", "motion": "stretches Ca–Te"}, {"frequency_cm-1": 154, "symmetry": "Eg", "relative_intensity": null, "raman_active": true, "kinetic_energy": "Ca 78%, Te 22%", "motion": "stretches Ca–Te"}, {"frequency_cm-1": 155, "symmetry": "Eu (⊥ c)", "relative_intensity": 3, "raman_active": false, "kinetic_energy": "Sr 53%, Te 39%", "motion": "stretches Sr–Te"}, {"frequency_cm-1": 156, "symmetry": "A2u (∥ c)", "relative_intensity": 30, "raman_active": false, "kinetic_energy": "Ca 85%", "motion": "stretches Ca–Te"}, {"frequency_cm-1": 173, "symmetry": "A1g", "relative_intensity": null, "raman_active": true, "kinetic_energy": "Ca 86%", "motion": "stretches Ca–Te"}, {"frequency_cm-1": 191, "symmetry": "A2u (∥ c)", "relative_intensity": 11, "raman_active": false, "kinetic_energy": "Ca 83%", "motion": "stretches Ca–Te"}, {"frequency_cm-1": 195, "symmetry": "A1g", "relative_intensity": null, "raman_active": true, "kinetic_energy": "Ca 84%, Te 16%", "motion": "stretches Ca–Te"}]}, "structure": {"cell": {"a": 4.542, "c": 32.041}, "sites": [["Sr", "2a", 0, 0, 0], ["Ca", "4e", 0, 0, 0.2011], ["Ca", "4e", 0, 0, 0.3987], ["Te", "2b", 0, 0, 0.5], ["Te", "4e", 0, 0, 0.1026], ["Te", "4e", 0, 0, 0.2997]], "relaxed_in": "r²SCAN+rVV10", "starting_structure": "a calculated one from the Alexandria database"}, "ground_state": {"method": "r²SCAN+rVV10", "program": "dft", "energy_above_hull_meV_per_atom": 11, "magnetic_order": "none"}, "notes_on_the_results": {"notes": ["The Born charges, as means over directions and each element's atoms, are 2.33 for Sr, 2.37 for Ca and −2.36 for Te."]}, "run_times": {"this_property": ["r²SCAN+rVV10 finite-difference Γ-point phonons with their ground state (10 atoms, 49 k-points): 36 s on 16 vCPUs (AMD EPYC).", "r²SCAN DFPT permittivity and Born charges with their ground state (10 atoms, 49 k-points, further k-points of its own for the field's response): 31 s on 16 vCPUs (AMD EPYC).", "Together these used 18 vCPU-minutes."]}}